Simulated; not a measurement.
{"series": "surface segregation, as its sublattice changes (dopant: Si; crystal: InAs; face: (110); cover: none)", "what_changes": "its sublattice", "about": "These values are gathered from the members' own records, and the series may have further members that aren't given here. A pair of members is compared in the methods that have both. The methods disagree on it if two put it in opposite orders, each by more than any stated margin, and it's otherwise too close to tell if one is within that margin. Signs are counted likewise. A percentage is null where the mean size is within the margin. Agreement between methods doesn't show that they're right.", "quantities": [{"quantity": "the segregation energy from a deep layer to the lowest site in the outermost layer of the atoms that it replaces, with any cover left in place, in eV", "methods_and_checks": ["Plane-wave PAW DFT on slabs in the DFT code, with no zero-point terms. The structures were relaxed with r²SCAN+rVV10, and any other method is a single point on those. This sort of step missed our check against measurements. Against 6 measured segregation enthalpies on Si(001) and Ge(001), r²SCAN+rVV10 was off by 0.29 eV on average (53% of their mean size), and too low in 4. On the same structures the error was 0.30 eV (53%) in HSE06-D3(BJ), 0.26 eV (47%) in rev-vdW-DF2, 0.28 eV (51%) in RPBE. Of 9 differences over 0.3 eV between those cases, r²SCAN+rVV10 had the right sign in 8, and was off by 0.39 eV (72%) on average. The references are all one laboratory's, from growth that may not have reached equilibrium, and no compound was checked. RPBE has no dispersion term, so can put a state that dispersion binds, as it does a large adsorbed molecule, far too high. The methods' agreement is therefore also counted without it. "], "members": [{"member": "anion sites", "note": "The program warned of one of its states in HSE06-D3(BJ).", "r²SCAN+rVV10": -0.05, "HSE06-D3(BJ)": -0.32, "rev-vdW-DF2": 0.23, "RPBE": 0.22}, {"member": "cation sites", "note": "Its own record lists a doubt. On a finer k-mesh, r²SCAN+rVV10 gives -0.36 eV. The program warned of one of its states in HSE06-D3(BJ).", "r²SCAN+rVV10": -0.53, "HSE06-D3(BJ)": -0.64, "rev-vdW-DF2": -0.17, "RPBE": -0.22}], "agreement": {"margin": 0.03, "all methods but RPBE": {"on_each_member's_sign": {"agree": 1, "disagree": 1}, "on_each_pair's_order": {"agree": 1, "disagree": 0}}, "all methods": {"on_each_member's_sign": {"agree": 1, "disagree": 1}, "on_each_pair's_order": {"agree": 1, "disagree": 0}}, "HSE06-D3(BJ) against r²SCAN+rVV10": {"on_each_member's_sign": {"agree": 2, "disagree": 0}, "on_each_pair's_order": {"agree": 1, "disagree": 0}, "mean_difference": -0.19, "mean_absolute_difference_as_percent_of_the_mean_size": 65.5, "mean_absolute_difference_in_changes_between_members_as_percent_of_their_mean_size": 33.3}, "rev-vdW-DF2 against r²SCAN+rVV10": {"on_each_member's_sign": {"agree": 1, "disagree": 1}, "on_each_pair's_order": {"agree": 1, "disagree": 0}, "mean_difference": 0.32, "mean_absolute_difference_as_percent_of_the_mean_size": 110.3, "mean_absolute_difference_in_changes_between_members_as_percent_of_their_mean_size": 16.7}, "RPBE against r²SCAN+rVV10": {"on_each_member's_sign": {"agree": 1, "disagree": 1}, "on_each_pair's_order": {"agree": 1, "disagree": 0}, "mean_difference": 0.29, "mean_absolute_difference_as_percent_of_the_mean_size": 100.0, "mean_absolute_difference_in_changes_between_members_as_percent_of_their_mean_size": 8.3}}}, {"quantity": "the segregation energy from a deep layer to the lowest site in the second outermost layer of the atoms that it replaces, with any cover left in place, in eV", "methods_and_checks": ["Plane-wave PAW DFT on slabs in the DFT code, with no zero-point terms. The structures were relaxed with r²SCAN+rVV10, and any other method is a single point on those. This sort of step missed our check against measurements. Against 6 measured segregation enthalpies on Si(001) and Ge(001), r²SCAN+rVV10 was off by 0.29 eV on average (53% of their mean size), and too low in 4. On the same structures the error was 0.30 eV (53%) in HSE06-D3(BJ), 0.26 eV (47%) in rev-vdW-DF2, 0.28 eV (51%) in RPBE. Of 9 differences over 0.3 eV between those cases, r²SCAN+rVV10 had the right sign in 8, and was off by 0.39 eV (72%) on average. The references are all one laboratory's, from growth that may not have reached equilibrium, and no compound was checked. RPBE has no dispersion term, so can put a state that dispersion binds, as it does a large adsorbed molecule, far too high. The methods' agreement is therefore also counted without it. "], "members": [{"member": "anion sites", "note": "The program warned of one of its states in HSE06-D3(BJ).", "r²SCAN+rVV10": -0.04, "HSE06-D3(BJ)": -0.08, "rev-vdW-DF2": 0.01, "RPBE": 0.02}, {"member": "cation sites", "note": "Its own record lists a doubt. On a finer k-mesh, r²SCAN+rVV10 gives -0.2 eV. The program warned of one of its states in HSE06-D3(BJ).", "r²SCAN+rVV10": -0.35, "HSE06-D3(BJ)": -0.39, "rev-vdW-DF2": -0.14, "RPBE": -0.17}], "agreement": {"margin": 0.03, "all methods but RPBE": {"on_each_member's_sign": {"agree": 1, "disagree": 0, "too_close_to_tell": 1}, "on_each_pair's_order": {"agree": 1, "disagree": 0}}, "all methods": {"on_each_member's_sign": {"agree": 1, "disagree": 0, "too_close_to_tell": 1}, "on_each_pair's_order": {"agree": 1, "disagree": 0}}, "HSE06-D3(BJ) against r²SCAN+rVV10": {"on_each_member's_sign": {"agree": 2, "disagree": 0}, "on_each_pair's_order": {"agree": 1, "disagree": 0}, "mean_difference": -0.04, "mean_absolute_difference_as_percent_of_the_mean_size": 20.5, "mean_absolute_difference_in_changes_between_members_as_percent_of_their_mean_size": 0.0}, "rev-vdW-DF2 against r²SCAN+rVV10": {"on_each_member's_sign": {"agree": 1, "disagree": 0, "too_close_to_tell": 1}, "on_each_pair's_order": {"agree": 1, "disagree": 0}, "mean_difference": 0.13, "mean_absolute_difference_as_percent_of_the_mean_size": 66.7, "mean_absolute_difference_in_changes_between_members_as_percent_of_their_mean_size": 51.6}, "RPBE against r²SCAN+rVV10": {"on_each_member's_sign": {"agree": 1, "disagree": 0, "too_close_to_tell": 1}, "on_each_pair's_order": {"agree": 1, "disagree": 0}, "mean_difference": 0.12, "mean_absolute_difference_as_percent_of_the_mean_size": 61.5, "mean_absolute_difference_in_changes_between_members_as_percent_of_their_mean_size": 38.7}}}]}